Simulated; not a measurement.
{"formula": "Sr2GeO4", "space_group": "Ama2", "property": "elastic stiffness", "method": {"name": "r²SCAN, from the stresses under strains of about 1% with the atoms relaxed, at 0 K", "program": "dft", "known_error": "In our tests of r²SCAN on semiconductors and insulators without moments, the bulk modulus was typically 6% from the measured one (167 crystals), and the shear modulus 4%, mostly too high (57)."}, "notes": ["The constants are the independent ones, in Voigt's notation, with x along a and y in the plane of a and b.", "The first three moduli are a polycrystal's, as Hill's means of Reuss's and Voigt's bounds, and they give the sound speeds and the Debye temperature. The hydrostatic bulk modulus is a single crystal's, in the limit of zero pressure. The minimum conductivity is Cahill's estimate of what vibrations alone would carry in the same solid fully disordered, at high temperature, and isn't the crystal's.", "An elastically stable crystal can still have unstable vibrations.", "The remaining notes are on the crystal's structure and ground state.", "The gap in r²SCAN is typically 20 to 30% too narrow, by our tests."], "structure": {"cell": {"a": 7.916, "b": 9.329, "c": 5.881}, "sites": [["Sr", "4a", 0, 0, 0], ["Sr", "4b", 0.25, 0.1704, 0.4978], ["Ge", "4b", 0.25, 0.3047, 0.0073], ["O", "4b", 0.25, 0.1306, 0.8932], ["O", "4b", 0.25, 0.4311, 0.7821], ["O", "8c", 0.0717, 0.3143, 0.1867]], "relaxed_in": "r²SCAN", "starting_structure": "a calculated one from the Open Quantum Materials Database"}, "values": {"bulk_modulus_GPa": 77.8, "shear_modulus_GPa": 35.0, "young_modulus_GPa": 91.4, "poisson_ratio": 0.3, "elastically_stable": true, "elastic_constants_GPa": {"C11": 126, "C12": 55.8, "C13": 47.5, "C22": 85.7, "C23": 70.3, "C33": 164, "C44": 33.0, "C55": 38.9, "C66": 48.6}, "density_g_per_cm3": 4.77, "hydrostatic_bulk_modulus_GPa": 75.1, "bulk_modulus_bounds_GPa": [75.1, 80.4], "shear_modulus_bounds_GPa": [32.5, 37.6], "universal_anisotropy_index": 0.86, "bulk_over_shear_modulus": 2.22, "young_moduli_along_x_y_z_GPa": [89.6, 44.4, 107], "linear_compressibilities_along_x_y_z_per_TPa": [3.86, 7.83, 1.62], "longitudinal_sound_speed_km_per_s": 5.11, "transverse_sound_speed_km_per_s": 2.71, "mean_sound_speed_km_per_s": 3.03, "debye_temperature_K": 362, "minimum_lattice_thermal_conductivity_W_per_m_K": 0.94}, "ground_state": {"method": "r²SCAN", "program": "dft", "energy_above_hull_meV_per_atom": 58, "magnetic_order": "none"}, "notes_on_the_results": {"notes": ["The remaining notes are on the crystal's structure and ground state.", "The crystal lies 58 meV per atom above another structure of this formula, one from the Materials Project in space group Pna2_1."]}, "run_times": {"this_property": ["r²SCAN relaxation in a fixed cell for the elastic constants, 7 runs (14 atoms, 96 k-points): from 8 s (2 steps) to 21 s (5 steps) on 16 vCPUs (AMD EPYC), summing to 1.9 min."]}}